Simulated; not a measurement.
{"formula": "Li6Zr2O7", "space_group": "C2/c", "property": "Bader charges", "method": {"name": "r²SCAN, with Bader's analysis of the density", "program": "our DFT code", "known_error": "In our tests on over 100 crystals, our DFT code's and VASP's mean charges of an element differed by 0.01 e in the median, and by about 0.3 e at most, in perchlorates, where our DFT code's match a calculation with all the electrons."}, "notes": ["Sites are numbered by element in the order of the structure's list, and are given only where an element's atoms differ by 0.05 e or more.", "A Bader charge is not an oxidation state: in a salt it's usually smaller, and in an alloy it also counts how the atoms share the space.", "Our own script averages the atoms' charges, and gives any maximum of the density on a bond between two like atoms of a non-metal or metalloid to those atoms.", "The remaining notes are on the crystal's structure and ground state.", "The gap in r²SCAN is typically 20 to 30% too narrow, by our tests."], "values": {"mean_charges_e": {"Li": 0.89, "Zr": 2.62, "O": -1.51}, "charges_of_unlike_sites_e": {"O1": -1.47, "O2": -1.56, "O3": -1.52, "O4": -1.49}, "mean_basin_volumes_Å3": {"Li": 3.2, "Zr": 9.9, "O": 16.6}}, "structure": {"cell": {"a": 10.418, "b": 5.979, "c": 10.198, "beta": 100.21}, "sites": [["Li", "8f", 0.0599, 0.1441, 0.0841], ["Li", "8f", 0.0671, 0.3995, 0.6015], ["Li", "8f", 0.2064, 0.1286, 0.8956], ["Zr", "8f", 0.1834, 0.3791, 0.3645], ["O", "4e", 0, 0.3428, 0.25], ["O", "8f", 0.1214, 0.3772, 0.9785], ["O", "8f", 0.1326, 0.1311, 0.5023], ["O", "8f", 0.2543, 0.1131, 0.2574]], "relaxed_in": "r²SCAN", "starting_structure": "a measured one from the Crystallography Open Database"}, "ground_state": {"method": "r²SCAN", "program": "our DFT code", "energy_above_hull_meV_per_atom": 0, "magnetic_order": "none"}, "run_times": {"this_property": ["Our DFT code, r²SCAN single point with Bader charges (30 atoms, 147 k-points): 17 s on 16 vCPUs (AMD EPYC)."]}}